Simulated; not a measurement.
{"formula": "Ca2In", "space_group": "Pnma", "property": "vacancy", "of": {"defect": "In vacancy", "charge": 0}, "method": {"name": "r²SCAN supercell, relaxed in a fixed cell", "program": "dft", "known_error": "In 25 pure metals the vacancy's energy was 0.3 eV from the measured one on average and up to 1.1 eV off; no alloy or metallic compound was checked, and of magnetic compounds only two oxides, whose O vacancies were 0.3 and 0.9 eV too high."}, "notes": ["It is in a supercell of 48 atoms that repeats every 12.3 Å.", "Its cell was run without spin, so no moment was looked for.", "In the compound the chemical potential of In is at most its element's, and wherever it is lower, the vacancy costs less by as much."], "caution": "Some of these results are doubtful; see the notes after them.", "values": {"formation_energy_with_its_atom_put_in_its_element_eV": 1.71, "the_same_with_no_atom_moved_eV": 1.85, "element_as": "tetragonal In (space group I4/mmm)", "change_of_net_moment_muB": null}, "structure": {"cell": {"a": 7.24, "b": 5.368, "c": 9.917}, "sites": [["Ca", "4c", 0.0331, 0.25, 0.2008], ["Ca", "4c", 0.1738, 0.25, 0.5665], ["In", "4c", 0.2264, 0.25, 0.8888]], "relaxed_in": "r²SCAN", "starting_structure": "a measured one from the Crystallography Open Database"}, "ground_state": {"method": "r²SCAN", "program": "dft", "energy_above_hull_meV_per_atom": 0, "magnetic_order": "none"}, "notes_on_the_results": {"notes": ["Relaxing moves the nearest atoms: 9 Ca by between 0.09 Å inwards and 0.17 Å outwards.", "One Ca lies 7.1 Å away, about as far as the supercell reaches, yet its bond to one In, which is 4.8 Å from the defect, goes from 3.70 to 3.81 Å. So the distortion may be that of the defect and its copies together, and a lone one's may differ. A learned potential (PET-OMat) gave DFT its first guess, and found no other low minimum by pushing the atoms around this vacancy.", "The remaining notes are on the crystal's structure and ground state.", "Learned potentials relaxed some other structures of this formula and put them higher, and DFT didn't calculate them, so one may still be lower."]}, "run_times": {"this_property": ["The learned potential PET-OMat, relaxations of a supercell with a vacancy (47 atoms, 1 defect position): 24 s on 16 vCPUs (AMD EPYC).", "r²SCAN relaxation in a fixed cell, 2 runs (16 k-points, 4 steps): 45 s (47 atoms) and 52 s (48 atoms) on 16 vCPUs (AMD EPYC).", "r²SCAN single point, 3 runs: from 15 s (12 atoms, 420 k-points) to 2.5 min (47 atoms, 105 k-points) on 16 vCPUs, summing to 3.6 min.", "r²SCAN single point (12 atoms, 64 k-points): 14 s on 4 vCPUs (AMD EPYC).", "Together these used 91 vCPU-minutes.", "Its runs, timed or not, include those on the perfect crystal, but not any shared ones behind its element's energy."]}}